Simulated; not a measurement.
{"formula": "Sr2NpZrO6", "space_group": "C2/m", "property": "Bader charges", "method": {"name": "r²SCAN+U (U = 1 eV on Np), with Bader's analysis of the density", "program": "our DFT code", "known_error": "In our tests on over 100 crystals, our DFT code's and VASP's mean charges of an element differed by 0.01 e in the median, and by about 0.3 e at most, in perchlorates, where our DFT code's match a calculation with all the electrons."}, "notes": ["A Bader charge is not an oxidation state: in a salt it's usually smaller, and in an alloy it also counts how the atoms share the space.", "Our own script averages the atoms' charges, and gives any maximum of the density on a bond between two like atoms of a non-metal or metalloid to those atoms.", "The values leave out spin–orbit coupling.", "The remaining notes are on the crystal's structure and ground state.", "The ground state's moments on neptunium are the spins alone, without the orbital moments that spin–orbit coupling brings. The real moments on neptunium, and their order, may be quite different, or they may vanish.", "With spin–orbit coupling a gap in r²SCAN+U is usually too narrow, so it needn't be nearer the real one than the gap without.", "r²SCAN+U can choose the wrong magnetic order, or give one to a crystal that really has none."], "values": {"mean_charges_e": {"Sr": 1.61, "Np": 2.47, "Zr": 2.65, "O": -1.39}, "mean_basin_volumes_Å3": {"Sr": 17.2, "Np": 16.1, "Zr": 10.1, "O": 14.9}}, "structure": {"cell": {"a": 10.244, "b": 5.972, "c": 5.982, "beta": 125.05}, "sites": [["Sr", "4i", 0.2485, 0, 0.7308], ["Np", "2a", 0, 0, 0], ["Zr", "2d", 0, 0.5, 0.5], ["O", "4i", 0.2587, 0, 0.158], ["O", "8j", 0.0572, 0.2559, 0.3162]], "relaxed_in": "r²SCAN+U (U = 1 eV on Np)", "starting_structure": "a calculated one from the Open Quantum Materials Database"}, "ground_state": {"method": "r²SCAN+U", "program": "our DFT code", "energy_above_hull_meV_per_atom": 26, "magnetic_order": "antiferromagnetic"}, "run_times": {"this_property": ["Our DFT code, r²SCAN+U single point with Bader charges (20 atoms, 147 k-points, spin-polarised): 84 s on 16 vCPUs (Intel Xeon)."]}}